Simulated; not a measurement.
{"material": "amorphous SiO₂/largely crystalline HfO₂ with an oxide layer of 50% Na and 50% Ti", "family": "dipole layers between amorphous silica and largely crystalline hafnia", "design": {"dopant": "Ti", "codopant": "Na", "share": 50}, "added_cations_1e14_per_cm2": {"Na": 3.63, "Ti": 3.63}, "method": "Learned potentials made this structure. NEP89 quenched the two films, and PET-MAD relaxed them, and then, with every mass set to 25 u, melted the middle of the stack at 5000 K, held it at 3200 K for 4.5 ps, cooled it to 1400 K in 9 ps and then to 100 K, and relaxed it. r²SCAN at 500 eV (PAW, Γ point, dipole correction) then relaxed it for up to 12 steps, towards 0.12 eV/Å. Atoms tagged 0 stayed where the potentials put them, and those tagged 2 moved as one body. The undoped stacks' and crystalline oxides' values were calculated beforehand in the DFT code, with the same PAW files. A threshold shift is the vacuum step of a blank, which is the same stack with a layer of HfO₂, less this stack's.", "check_against_measurements": "This method missed its check: for six elements, differences between mean shifts were 0.32 V off, where 0.25 was allowed and predicting no change gives 0.44. That supports a large change's direction, and not its size. The other quantities are unchecked. No measured shift was compared for Na. Measured with Ti alone, in other stacks: about +0.25 V for 1 nm of its oxide (Maeng et al., Applied Physics Letters 96, 082905, 2010).", "limits": "There is no silicon channel, gate metal or fixed charge, and the layer was put at the interface by hand. The potentials have no explicit long-range electrostatics. PET-MAD's energies favour large dipoles more than r²SCAN's do, so it probably exaggerates differences between layers. The slab's free faces can set its gap. The melt's height is fixed by an assumed volume for each oxide, which the added thickness mostly repeats.", "note": "This is one small glass. Its step scatters from glass to glass by 0.6 to 1.2 V, depending on the layer, so only the mean of many is a prediction. A state's shares are as the DFT code divides it among the atoms, and another division would give other shares.", "zero_of_the_shifts": "The blank only adds HfO₂ to HfO₂, which should shift nothing, yet its vacuum step lies 0.26 ± 0.05 V from that of the stack with no layer, for an unknown cause. So the zero of these shifts is unsure by about that much, and those from the blank were mostly more negative than the measured ones.", "threshold_shift_of_all_cells_V": {"mean": -0.97, "standard_error": 0.075, "cells": 127, "mean_from_the_stack_with_no_layer": -0.704}, "r2SCAN": {"vacuum_step_hafnia_less_silica_eV": 0.72, "slab_gap_eV": 3.447, "highest_filled_state_shares": {"O": 0.95, "Si": 0.0, "Hf": 0.04, "Ti": 0.0, "Na": 0.0}, "lowest_empty_state_shares": {"O": 0.22, "Si": 0.03, "Hf": 0.0, "Ti": 0.75, "Na": 0.0}, "threshold_shift_V": -1.726, "largest_force_left_eV_per_angstrom": 0.108, "dopants": {"Na": {"effective_coordination_number": 4.16, "oxygen_bond_angstrom": 2.384, "share_of_its_oxygens_on_Si": 0.37, "share_of_its_oxygens_on_Hf": 0.58}, "Ti": {"effective_coordination_number": 4.49, "oxygen_bond_angstrom": 1.861, "share_of_its_oxygens_on_Si": 0.47, "share_of_its_oxygens_on_Hf": 0.47}}, "Si_O_Si_bridges": 43, "oxygens_on_one_Si": 10, "O_O_bonds": 0}, "structure_from_the_learned_potentials": {"cell_angstrom": [10.5, 10.5, 29.0], "elements": "O Si O Si O O O O O O Si O Si O O O O Si O Si O O O Si O O Si O O O O Si Si Si O O Si O Si O O O O O O O Si Si Si O Si O Si Si O Si O O O O Si O Si Si O O O O O O Si O O Hf O O Hf Hf Hf Hf O Hf O O Hf O Hf Hf Hf Hf O Hf O O O Hf O O Hf Hf O O O O O O O O O O O Hf Hf O O O O O Hf O Hf Hf O Hf Hf O O O Hf O O O O O O O Hf O O O O O O O Ti Ti O O O O Ti Ti O O O O O Na Na Na O Na", "tags": "011100111010010010100100011001100000111000110001110100000111101111111011211212222112122221111221122112222122121211212221211211122221121111121211111111111111111111", "positions_angstrom": [[3.092, 1.121, 7.8], [0.428, 8.165, 11.997], [5.506, 5.88, 9.738], [5.821, 8.85, 10.93], [2.183, 6.984, 6.009], [3.866, 6.94, 8.05], [1.68, 1.997, 10.017], [10.43, 7.855, 10.427], [3.408, 0.573, 11.309], [9.058, 6.115, 8.718], [2.881, 9.645, 10.773], [5.565, 9.463, 7.642], [1.804, 0.98, 8.766], [10.49, 5.368, 10.606], [3.583, 2.873, 5.986], [0.832, 9.074, 6.648], [8.454, 0.845, 10.168], [8.568, 6.41, 7.208], [1.956, 9.976, 9.444], [7.041, 9.083, 8.204], [3.903, 4.361, 8.283], [1.391, 5.752, 15.498], [1.005, 6.893, 8.321], [4.42, 4.039, 6.769], [9.868, 6.897, 6.319], [6.15, 7.517, 11.77], [7.325, 0.884, 11.436], [9.535, 0.22, 5.64], [8.294, 2.97, 8.269], [2.054, 2.156, 12.865], [4.258, 8.813, 10.48], [8.001, 0.454, 6.172], [0.483, 0.132, 6.374], [3.167, 1.306, 6.195], [6.786, 10.088, 5.434], [8.024, 4.979, 6.585], [3.529, 4.774, 11.758], [7.683, 5.418, 11.257], [2.497, 6.823, 16.037], [7.524, 7.674, 7.45], [7.779, 2.079, 5.994], [0.487, 0.898, 7.821], [6.971, 8.822, 9.756], [9.614, 4.817, 12.974], [7.997, 10.326, 7.702], [5.934, 3.531, 6.976], [3.774, 6.914, 6.405], [8.158, 2.46, 9.837], [2.644, 2.009, 11.404], [1.893, 8.877, 11.79], [7.532, 3.424, 6.918], [5.053, 5.206, 12.193], [3.947, 5.738, 9.156], [5.308, 9.598, 6.045], [4.627, 8.132, 5.694], [0.841, 7.464, 6.797], [4.285, 0.281, 5.628], [6.771, 2.318, 10.786], [9.696, 9.194, 12.301], [0.149, 0.656, 13.622], [9.332, 10.322, 13.414], [4.343, 5.45, 5.941], [10.427, 6.526, 9.504], [6.15, 5.961, 11.239], [9.159, 3.3, 10.747], [2.44, 4.931, 12.92], [3.646, 3.262, 11.191], [3.02, 5.704, 10.468], [8.145, 0.796, 12.815], [1.712, 0.873, 5.563], [9.193, 4.762, 11.447], [6.16, 10.278, 11.601], [3.745, 3.125, 21.559], [6.566, 8.427, 18.188], [0.15, 3.347, 17.8], [8.945, 8.371, 23.513], [1.277, 8.457, 18.146], [10.242, 3.12, 23.142], [2.331, 8.372, 22.041], [4.994, 3.12, 23.143], [6.466, 10.12, 21.751], [6.63, 1.391, 18.162], [5.078, 8.362, 19.612], [8.994, 6.619, 21.556], [9.284, 10.05, 19.469], [8.945, 1.373, 23.513], [10.242, 6.62, 23.141], [10.243, 10.119, 23.142], [7.579, 1.37, 22.038], [1.275, 4.911, 18.322], [10.402, 8.386, 19.781], [4.016, 3.088, 19.441], [5.416, 3.064, 17.825], [8.994, 10.119, 21.556], [3.696, 8.373, 23.517], [6.657, 4.83, 18.202], [7.614, 1.319, 16.276], [3.696, 4.877, 23.517], [2.33, 4.873, 22.042], [3.979, 6.631, 19.441], [6.648, 8.088, 16.097], [0.886, 4.87, 23.564], [3.696, 1.374, 23.516], [8.946, 4.872, 23.514], [1.217, 6.622, 21.752], [2.718, 6.451, 17.699], [8.996, 3.121, 21.555], [6.139, 8.37, 23.561], [10.382, 1.26, 19.201], [6.467, 3.12, 21.753], [0.489, 3.558, 14.619], [4.993, 10.12, 23.142], [1.444, 1.599, 17.702], [7.827, 8.385, 19.897], [6.138, 1.37, 23.564], [7.87, 6.621, 18.014], [1.216, 3.121, 21.754], [1.217, 10.122, 21.753], [7.58, 4.87, 22.038], [7.879, 1.367, 19.862], [2.329, 1.372, 22.042], [9.241, 6.629, 19.482], [2.676, 3.302, 17.902], [7.579, 8.371, 22.038], [3.94, 10.211, 19.397], [2.578, 4.969, 19.905], [5.135, 1.385, 19.696], [3.745, 10.122, 21.558], [4.993, 6.62, 23.142], [6.466, 6.62, 21.751], [3.745, 6.623, 21.557], [7.859, 4.882, 19.927], [8.895, 9.629, 14.817], [0.888, 8.371, 23.565], [7.942, 3.228, 18.003], [2.613, 1.492, 19.844], [9.318, 3.08, 19.431], [5.122, 4.9, 19.6], [10.382, 4.866, 19.789], [0.888, 1.37, 23.566], [7.895, 10.065, 17.965], [6.138, 4.869, 23.564], [2.582, 8.265, 19.808], [2.384, 10.238, 18.054], [0.847, 5.192, 13.767], [1.167, 1.893, 14.512], [2.394, 1.684, 15.823], [0.16, 6.616, 17.935], [0.542, 7.009, 13.077], [3.916, 6.626, 15.305], [8.983, 0.158, 16.361], [5.674, 6.622, 15.934], [5.319, 6.646, 17.77], [5.383, 10.187, 17.89], [10.2, 9.564, 17.549], [1.799, 8.246, 16.162], [10.419, 1.292, 16.2], [9.504, 7.53, 15.943], [4.101, 3.192, 15.963], [8.981, 3.246, 15.909], [6.539, 5.068, 16.068], [9.935, 9.876, 9.576]]}, "structure_after_r2SCAN": {"cell_angstrom": [10.5, 10.5, 29.0], "elements": "O Si O Si O O O O O O Si O Si O O O O Si O Si O O O Si O O Si O O O O Si Si Si O O Si O Si O O O O O O O Si Si Si O Si O Si Si O Si O O O O Si O Si Si O O O O O O Si O O Hf O O Hf Hf Hf Hf O Hf O O Hf O Hf Hf Hf Hf O Hf O O O Hf O O Hf Hf O O O O O O O O O O O Hf Hf O O O O O Hf O Hf Hf O Hf Hf O O O Hf O O O O O O O Hf O O O O O O O Ti Ti O O O O Ti Ti O O O O O Na Na Na O Na", "tags": "011100111010010010100100011001100000111000110001110100000111101111111011211212222112122221111221122112222122121211212221211211122221121111121211111111111111111111", "positions_angstrom": [[3.092, 1.121, 7.8], [0.309, 8.301, 11.959], [5.493, 5.922, 9.739], [5.825, 8.965, 10.989], [2.183, 6.984, 6.009], [3.866, 6.94, 8.05], [1.65, 2.105, 9.904], [10.366, 7.946, 10.375], [3.149, 0.74, 11.52], [9.058, 6.115, 8.718], [2.819, 9.784, 10.912], [5.565, 9.463, 7.642], [1.804, 0.98, 8.766], [10.482, 5.462, 10.654], [3.583, 2.873, 5.986], [0.832, 9.074, 6.648], [8.428, 0.934, 10.136], [8.568, 6.41, 7.208], [1.963, 10.038, 9.515], [7.041, 9.083, 8.204], [3.903, 4.361, 8.283], [1.227, 6.153, 15.486], [1.005, 6.893, 8.321], [4.42, 4.039, 6.769], [9.868, 6.897, 6.319], [6.117, 7.594, 11.78], [7.35, 1.018, 11.441], [9.535, 0.22, 5.64], [8.294, 2.97, 8.269], [1.481, 2.546, 12.627], [4.245, 9.044, 10.619], [8.001, 0.454, 6.172], [0.483, 0.132, 6.374], [3.167, 1.306, 6.195], [6.786, 10.088, 5.434], [8.024, 4.979, 6.585], [3.477, 4.891, 11.808], [7.654, 5.508, 11.24], [2.133, 7.489, 15.805], [7.524, 7.674, 7.45], [7.779, 2.079, 5.994], [0.487, 0.898, 7.821], [6.918, 8.889, 9.762], [9.517, 4.9, 13.0], [7.997, 10.326, 7.702], [5.934, 3.531, 6.976], [3.774, 6.914, 6.405], [8.149, 2.545, 9.839], [2.401, 2.195, 11.404], [1.817, 8.919, 11.818], [7.532, 3.424, 6.918], [5.024, 5.286, 12.191], [3.947, 5.738, 9.156], [5.308, 9.598, 6.045], [4.627, 8.132, 5.694], [0.841, 7.464, 6.797], [4.285, 0.281, 5.628], [6.75, 2.415, 10.756], [9.6, 9.386, 12.183], [0.289, 0.557, 13.688], [9.353, 10.506, 13.352], [4.343, 5.45, 5.941], [10.41, 6.577, 9.513], [6.124, 6.034, 11.247], [9.143, 3.411, 10.719], [2.464, 5.183, 13.007], [3.538, 3.351, 11.308], [3.001, 5.751, 10.452], [8.297, 1.122, 12.728], [1.712, 0.873, 5.563], [9.16, 4.851, 11.468], [6.266, 10.353, 11.691], [3.379, 3.833, 21.276], [6.199, 9.126, 17.933], [-0.196, 3.98, 17.54], [8.58, 9.079, 23.231], [0.907, 9.11, 17.887], [9.876, 3.828, 22.859], [1.965, 9.08, 21.758], [4.628, 3.828, 22.86], [6.1, 10.828, 21.468], [6.263, 2.085, 17.875], [4.733, 9.066, 19.364], [8.629, 7.328, 21.273], [8.924, 10.717, 19.214], [8.579, 2.081, 23.23], [9.876, 7.328, 22.858], [9.878, 10.827, 22.86], [7.213, 2.078, 21.755], [0.92, 5.583, 17.994], [10.057, 9.054, 19.529], [3.671, 3.812, 19.153], [5.062, 3.766, 17.529], [8.628, 10.827, 21.273], [3.33, 9.081, 23.234], [6.3, 5.52, 17.898], [7.279, 1.918, 15.968], [3.33, 5.585, 23.235], [1.964, 5.582, 21.759], [3.624, 7.335, 19.186], [6.292, 8.813, 15.834], [0.521, 5.579, 23.281], [3.33, 2.082, 23.233], [8.58, 5.58, 23.232], [0.851, 7.33, 21.47], [2.374, 7.23, 17.47], [8.63, 3.829, 21.272], [5.773, 9.078, 23.279], [10.019, 1.938, 18.968], [6.102, 3.828, 21.47], [0.457, 3.918, 14.691], [4.628, 10.828, 22.86], [1.116, 2.261, 17.579], [7.471, 9.081, 19.615], [5.772, 2.078, 23.282], [7.522, 7.319, 17.732], [0.851, 3.829, 21.472], [0.851, 10.83, 21.471], [7.214, 5.578, 21.755], [7.502, 2.084, 19.568], [1.963, 2.08, 21.759], [8.892, 7.3, 19.21], [2.333, 3.974, 17.599], [7.213, 9.079, 21.756], [3.589, 10.879, 19.122], [2.225, 5.66, 19.598], [4.759, 2.089, 19.4], [3.379, 10.83, 21.275], [4.627, 7.328, 22.859], [6.1, 7.328, 21.468], [3.38, 7.331, 21.275], [7.503, 5.566, 19.625], [8.628, 9.983, 14.696], [0.522, 9.079, 23.283], [7.593, 3.921, 17.674], [2.227, 2.206, 19.52], [8.939, 3.78, 19.145], [4.78, 5.603, 19.307], [10.032, 5.542, 19.481], [0.522, 2.078, 23.283], [7.523, 10.76, 17.712], [5.772, 5.577, 23.281], [2.23, 8.957, 19.55], [2.013, 10.866, 17.813], [0.775, 5.405, 13.776], [0.927, 2.139, 14.464], [2.182, 2.07, 15.679], [-0.218, 7.281, 17.656], [0.319, 7.166, 13.044], [3.537, 7.431, 15.022], [8.613, 0.721, 16.111], [5.297, 7.364, 15.666], [4.957, 7.367, 17.5], [5.018, 10.872, 17.616], [9.817, 10.223, 17.338], [1.279, 8.825, 15.849], [10.086, 1.839, 15.934], [8.906, 7.984, 15.834], [3.672, 3.865, 15.679], [8.697, 3.805, 15.594], [6.164, 5.809, 15.776], [9.922, 9.989, 9.632]]}, "run_times": ["melt and quench of 2 cells with the learned potential PET-MAD, 64 runs (162 atoms): 1,758 to 5,861 s each on 4 vCPUs (AMD EPYC, Intel Xeon).", "r²SCAN relaxation, 127 runs (162 atoms): 90 to 885 s each on 16 vCPUs (AMD EPYC, Intel Xeon).", "HSE06 single point, 4 runs (162 atoms): 445 to 780 s each on 16 vCPUs (AMD EPYC, Intel Xeon)."]}